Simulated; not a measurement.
{"formula": "Zr2TiNi2", "space_group": "P4/mbm", "property": "electric field gradients and quadrupole couplings", "method": {"name": "r²SCAN", "program": "our DFT code", "known_error": "In our tests on 74 crystals, none a known magnet or with a U, 83 quadrupole couplings lay typically 10% from the measured ones, but small ones can be far off, and in four salts with nearly degenerate d orbitals Fe's Mössbauer splittings were mostly 1.6 to 3 times too large."}, "notes": ["The gradients are for atoms at rest. Vzz is the tensor's principal value of largest size. A coupling is the size of eQVzz/h, for the isotope's tabulated quadrupole moment Q (Stone, IAEA, INDC(NDS)-0833, 2021).", "The gradient at Ni is less sure than the known error says. In our repeats of gradients over 0.3 × 10²¹ V/m² that passed our other checks, our DFT code's and VASP's sizes differed by over a quarter at 17 of 48 sites of Ni and 12 of 44 of Ir, against 4% of all others.", "The gradients are those of the magnetic state, whose order, uneven filling of the orbitals or slight distortion can give a site a gradient or an asymmetry that the structure's symmetry forbids. Where it makes a site's atoms differ, the largest is given. An NQR line leaves out the hyperfine field of that order, which would split it."], "caution": "Some of these results are doubtful; see the notes after them.", "values": {"sites": {"Zr": {"Vzz_1e21_V_per_m2": 1.68, "asymmetry": 0.35, "isotope": "91Zr", "quadrupole_coupling_size_MHz": 7.16, "highest_NQR_line_MHz": 2.1}, "Ti": {"Vzz_1e21_V_per_m2": 1.56, "asymmetry": 0.03, "Vzz_axis": "along c", "isotope": "49Ti", "quadrupole_coupling_size_MHz": 9.3, "highest_NQR_line_MHz": 1.99}, "Ni": {"Vzz_1e21_V_per_m2": 6.01, "asymmetry": 0.04, "isotope": "61Ni", "quadrupole_coupling_size_MHz": 23.5, "highest_NQR_line_MHz": 11.8}}}, "structure": {"cell": {"a": 7.169, "c": 3.252}, "sites": [["Zr", "4g", 0.1719, 0.6719, 0], ["Ti", "2b", 0, 0, 0.5], ["Ni", "4h", 0.3746, 0.8746, 0.5]], "relaxed_in": "r²SCAN", "starting_structure": "a calculated one from the Alexandria database"}, "ground_state": {"method": "r²SCAN", "program": "our DFT code", "energy_above_hull_meV_per_atom": 78, "magnetic_order": "antiferromagnetic", "kind_of_order_is_decided_in_this_method": false}, "notes_on_the_results": {"notes": ["At Zr and Ni, a coarser mesh of k-points may change the gradient by up to a quarter, or by 0.04 × 10²¹ V/m² where it is small.", "The remaining notes are on the crystal's structure and ground state.", "The magnetic order is undecided, since the lowest states are too close to rank with confidence. DFT often gives a metal weak moments that the real one lacks, so this one's may not be real."]}, "run_times": {"this_property": ["Our DFT code, r²SCAN single point with electric field gradients, 2 runs (20 atoms, spin-polarised): 2.3 min (256 k-points) and 3.8 min (550 k-points) on 16 vCPUs (Intel Xeon)."]}}